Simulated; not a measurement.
{"formula": "Cs2Sb", "space_group": "Pnma", "property": "the gap in a hybrid whose share of exact exchange follows the crystal's screening", "method": {"name": "a dielectric-dependent hybrid, starting from the crystal as relaxed in r²SCAN+rVV10", "program": "dft", "run_in": "DD-r²SCANH with spin–orbit coupling", "in_general": "DD-r²SCANH is r²SCAN with a share 1/ε∞ of exact exchange at every range. Elements beyond Ni bring spin–orbit coupling, except beside some lanthanides. Zero-point motion, narrowing wide gaps by up to 1 eV, is omitted. Allowing for both, over 39 solids (Riemelmoser et al., 2026, Nat. Commun. 17, 8323) its mean error was 0.1 eV for gaps under 4.5 eV and 0.4 above. HSE06 rivals it only below 2 eV. The DFT code gives the permittivity and the levels, and our own scripts find the band edges among them.", "caveats": ["This hybrid has no fitted number, but its authors chose r²SCAN as its base by agreement with measured band gaps, and this crystal may have been among those compared."]}, "structure": {"cell": {"a": 16.051, "b": 6.346, "c": 11.129}, "sites": [["Cs", "4c", 0.0048, 0.25, 0.1727], ["Cs", "4c", 0.207, 0.25, 0.9123], ["Cs", "4c", 0.255, 0.25, 0.245], ["Cs", "4c", 0.4416, 0.25, 0.918], ["Sb", "4c", 0.1665, 0.25, 0.569], ["Sb", "4c", 0.347, 0.25, 0.5959]], "relaxed_in": "r²SCAN+rVV10", "starting_structure": "a measured one from the Crystallography Open Database"}, "values": {"band_gap_by_DD-r²SCANH_in_eV": 1.18, "excess_of_the_least_direct_gap_over_the_band_gap_by_DD-r²SCANH_in_eV": 0.08, "electronic_permittivity_by_r²SCAN": 6.5}, "notes_on_the_results": {"notes": ["The DFT code calculated the crystal as relaxed in r²SCAN+rVV10, with no atom moved, in the dielectric-dependent hybrid DD-r²SCANH, which here is r²SCAN with 15.4% exact exchange at every range.", "That share is the inverse of the electronic permittivity, which by perturbation theory in r²SCAN is 6.50, the mean of the principal values 6.14, 6.26 and 7.09.", "Band gap in DD-r²SCANH, with spin–orbit coupling: 1.18 eV, indirect, from a point near k = (0.5, 0.29, 0) to Γ. The least direct gap is 1.26 eV, at Γ. Without the coupling the band gap is 1.26 eV. Here k is in the reciprocal axes of the conventional cell."]}, "run_times": {"this_calculation": ["r²SCAN DFPT permittivity and Born charges with their ground state (24 atoms, 36 k-points, further k-points of its own for the field's response): 4.5 min on 16 vCPUs (Intel Xeon).", "r²SCAN-based global hybrid single point (24 atoms, 4 k-points): 54 s on 32 vCPUs (AMD EPYC).", "r²SCAN-based global hybrid single point with band energies (24 atoms, 4 k-points, bands at 7 k-points): 4.0 min on 32 vCPUs (AMD EPYC).", "r²SCAN+SOC single point with band energies (24 atoms, 12 k-points, with a search for the band edges over many further k-points): 29 s on 16 vCPUs (AMD EPYC).", "r²SCAN-based global hybrid+SOC single point with band energies (24 atoms, 4 k-points, bands at 2 k-points): 14 min on 32 vCPUs (AMD EPYC).", "Together these used 12 vCPU-hours."]}}